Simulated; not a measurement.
{"formula": "BaRhF5", "space_group": "C2/c", "property": "electric field gradients and quadrupole couplings", "method": {"name": "r²SCAN", "program": "dft", "known_error": "In our tests on 74 crystals, 83 quadrupole couplings of various elements lay typically 10% from the measured ones, and within 25% four times in five, though small ones can be far off."}, "notes": ["The gradients are for atoms at rest. Vzz is the tensor's principal value of largest size. A coupling is the size of eQVzz/h, for the isotope's tabulated quadrupole moment Q (Stone, IAEA, INDC(NDS)-0833, 2021). A site's number counts its element's sites in the structure's order."], "caution": "Some of these results are doubtful; see the notes after them.", "values": {"sites": {"Ba": {"Vzz_1e21_V_per_m2": 5.46, "asymmetry": 0.69, "Vzz_axis": "at 77° to its shortest bond (to F)", "isotope": "137Ba", "quadrupole_coupling_size_MHz": 31.1, "highest_NQR_line_MHz": 16.8}, "Rh": {"Vzz_1e21_V_per_m2": 12.3, "asymmetry": 0.9}, "F1": {"Vzz_1e21_V_per_m2": 19.2, "asymmetry": 0.39}, "F2": {"Vzz_1e21_V_per_m2": 14.5, "asymmetry": 0.14}, "F3": {"Vzz_1e21_V_per_m2": 16.0, "asymmetry": 0.04}}}, "structure": {"cell": {"a": 9.84, "b": 7.193, "c": 7.913, "beta": 115.03}, "sites": [["Ba", "4e", 0, 0.4513, 0.25], ["Rh", "4a", 0, 0, 0], ["F", "4e", 0, 0.0683, 0.25], ["F", "8f", 0.0209, 0.2711, 0.9716], ["F", "8f", 0.2181, 0.0331, 0.6177]], "relaxed_in": "r²SCAN", "starting_structure": "a calculated one from the Alexandria database"}, "ground_state": {"method": "r²SCAN", "program": "dft", "energy_above_hull_meV_per_atom": 118, "magnetic_order": "none"}, "notes_on_the_results": {"notes": ["Where the asymmetry is near 1, Vzz's sign and axis say little.", "The remaining notes are on the crystal's structure and ground state.", "The crystal lies 118 meV per atom above another structure of this formula, one built by analogy with a form of BaMnF₅, in space group P2_12_12_1.", "In our tests on compounds of Rh, Ir, Pd, Pt or Au with oxygen or a halogen, so narrow a gap in r²SCAN was typically 45 to 65% narrower than HSE06's, which may itself be too wide."]}, "run_times": {"this_property": ["r²SCAN single point with electric field gradients (14 atoms, 144 k-points): 16 s on 4 vCPUs (AMD EPYC)."]}}